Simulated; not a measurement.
{"film": "amorphous In–Ga–Zn oxide (In:Ga:Zn = 2:2:1)", "defect": "one added H", "method": "Plane-wave PAW DFT in VASP 6.6.1, with the potentials In_d, Ga_d_GW, Zn, O and H, at 450 eV, in a periodic amorphous cell of about 72 metal atoms, made self-consistent at the one k-point (¼, ¼, ¼). Each run begins with a rough one in PBEsol, which in a charged cell gives a BRMIX warning, as it starts from neutral atoms. Every run is a single point at a structure that r²SCAN relaxed in our DFT code, in a cell that a learned potential had quenched. A defect's structure is a minimum from a search about one site. It needn't be the lowest there, nor its charge the stable one. The cell has one defect for about 100 O, and a uniform background cancels any charge. Its O are matched to the perfect film's by the least movement, which also names any vacant site, and a distance from the defect is from the nearest of that site and its H. r²SCAN and LAK are meta-GGAs, and HSE06 is a screened hybrid. A quadrupole coupling, as NMR sees it, is C_Q = eQV_zz/h, where V_zz is the largest principal value in size of the electric field gradient at the nucleus, with the atoms at rest and no spin. η is that tensor's asymmetry, from 0 to 1, and near 1 the sign of C_Q means little. Q is 2.85783 for ²H, −25.58 for ¹⁷O, 772 for ¹¹⁵In, 107 for ⁷¹Ga and 122 for ⁶⁷Zn, in mb (Pyykkö, Mol. Phys. 116, 1328, 2018), the last good to 8%. The cores are frozen, so their polarisation is left out. The atoms described are any H, any hydroxyl's O, the nearest metal to any H on metal and, where electrons are trapped, the nearby metal or pair of metals whose spheres gain most s electrons in r²SCAN. Beside an H, those must also match the metals that hold the electrons in our DFT code. If that leaves no O or no metal, the most changed one is added, which is that within 4 Å whose 1s level the defect moves most, up or down. In, Ga and Zn count as bonded to O within 2.65, 2.35 and 2.5 Å, and to H within 2.45, 2.2 and 2.25, and H to O within 1.3.", "film's_making": "The film is modelled by 8 cubic, periodic and stoichiometric cells of 168 atoms, with no surface and no hydrogen of their own. A learned potential cooled each from a melt, at 10 K/ps from 1,900 to 700 K, at no pressure. r²SCAN relaxed the cells to zero pressure, though a cube keeps a shear stress of about 1 GPa, and aged them: it put a vacancy (neutral, and +2) or a proton at each O, or a hydride beside each metal atom, relaxed, undid that and relaxed again, and kept any form that was over 0.04 eV lower with no O–O or metal–metal bond. A wider search can still find lower ones. A sputtered or ALD film isn't made so, and its structure may differ.", "known_errors": "Against PySCF's r²SCAN with all electrons in 11 small molecules, the gradients at In, Ga and Zn were on average 10 to 12% too small with the usual potentials, and 2 to 4% with semicore ones, which free the next s and p shells. With either they were about 4% too small at O, and 3% too large at H. In four cells of amorphous InGaZnO₄, semicore potentials raised In's by 10%, Ga's by 9% and Zn's by 4%. No value here is corrected for that. In five defects' cells with the usual potentials, a cutoff of 600 eV or four k-points moved an element's in r²SCAN by under 1% on average. No larger cell was tried, and no second code has repeated a film.", "lab_check": "Against seven measured couplings of Zn, Ga and O in crystalline oxides and hydroxides, r²SCAN's median miss was 20%, which misses our bar of 15%, LAK's 20% and HSE06's 18%. r²SCAN's were 20 to 26% too small at three Ga, 43% at the one Zn, and up to 17% too large at three O. With semicore potentials, which we tried afterwards, its median miss was 18%. We found none at In or H, or in a film.", "series": "Quadrupole couplings: added H atoms in amorphous In–Ga–Zn oxide (In:Ga:Zn = 2:2:1)", "cell": {"name": "cell 2, site 91", "atoms_with_no_defect": "In28 Ga28 Zn14 O98", "side_Å": 12.9, "film's_density_g/cm³": 5.88}, "charge": "+1", "hydrogen_is": "a hydroxyl", "atoms_within_4_Å_of_the_defect_or_described_below,_by_their_numbers_in_this_cell,_xyz_in_Å": "H 168: 0.00 0.00 0.00; O 87: -0.95 0.07 0.19; O 122: 1.43 1.34 -1.07; Ga 33: -1.19 2.01 0.40; O 76: 0.04 -1.38 -1.96; O 74: 0.70 -0.31 2.28; In 0: -0.90 -1.83 1.66; In 19: -1.71 -0.36 -2.01; In 13: 1.81 -0.44 -2.36; O 91: 2.86 -0.93 -0.62; O 117: -0.03 2.54 1.82; O 73: 0.46 -3.07 0.59; O 108: -2.43 1.52 -1.50; Ga 35: 1.16 1.43 2.70; Zn 66: 3.04 1.48 0.07; Zn 68: -0.04 -3.27 -1.42; O 129: -0.65 3.44 -0.67; Ga 51: 0.97 3.00 -1.73; O 81: -2.84 2.06 1.24; In 20: 2.58 -2.74 0.35; O 148: 2.91 1.44 2.05; O 116: -2.55 -1.04 2.78", "about_this_form": ["The film doesn't go back once this defect is undone, so its changes include a lasting rearrangement."], "nuclei": [{"nucleus": "²H of atom 168", "is": "a hydroxyl's H", "neighbours_(and_how_many_O_each_metal_has)": "nearest O at 0.976 and 2.23 Å; its O has Ga at 1.96 Å (5 O), In at 2.37 Å (5 O), In at 2.40 Å (6 O)", "C_Q_MHz": {"r²SCAN": 0.266, "LAK": 0.266, "HSE06": 0.268}, "η": {"r²SCAN": 0.05, "LAK": 0.05, "HSE06": 0.05}}, {"nucleus": "¹⁷O of atom 87", "is": "a hydroxyl's O", "neighbours_(and_how_many_O_each_metal_has)": "Ga at 1.96 Å (5 O), In at 2.37 Å (5 O), In at 2.40 Å (6 O); H at 0.976 Å", "from_the_defect_Å": 0.98, "in_the_perfect_film": "Ga at 1.87 Å (4 O), In at 2.12 Å (5 O), In at 2.15 Å (5 O)", "moved_from_there_Å": 0.19, "in_the_perfect_film_in_r²SCAN": {"C_Q_MHz": 6.15, "η": 0.78}, "C_Q_MHz": {"r²SCAN": 5.42, "LAK": 5.55, "HSE06": 5.41}, "η": {"r²SCAN": 0.78, "LAK": 0.86, "HSE06": 0.77}}, {"nucleus": "¹¹⁵In of atom 19", "is": "the most changed metal within 4 Å", "neighbours": "O at 2.02, 2.07, 2.09, 2.23 and 2.37 Å; nearest metal Ga at 3.28 Å", "from_the_defect_Å": 2.66, "in_the_perfect_film": "O at 2.06, 2.06, 2.07, 2.15 and 2.24 Å; nearest metal Ga at 3.32 Å", "moved_from_there_Å": 0.11, "in_the_perfect_film_in_r²SCAN": {"C_Q_MHz": 241, "η": 0.65}, "C_Q_MHz": {"r²SCAN": -305, "LAK": -303, "HSE06": -324}, "η": {"r²SCAN": 0.87, "LAK": 0.86, "HSE06": 0.87}}], "other_atoms_within_4_Å": {"columns": "the atom (and its neighbours), its distance from the defect in Å, C_Q in MHz in the perfect film in r²SCAN, the same here in r²SCAN, LAK and HSE06, and η here in r²SCAN", "rows": ["O 122 (InGaZn) 2.23 3.67 3.94 3.74 4.07 0.52", "Ga 33 (5 O, was 4 O) 2.37 -16.5 -15.6 -15.8 -16.2 0.44", "O 76 (In2Zn) 2.39 5.26 6.04 5.63 6.29 0.50", "O 74 (InGa2) 2.40 5.87 5.46 5.11 5.69 0.66", "In 0 (6 O, was 5 O) 2.63 231 245 244 259 0.87", "In 13 (5 O, was 4 O) 3.01 241 -218 -217 -230 0.81", "O 91 (In3) 3.07 3.32 -3.36 -3.17 -3.51 0.78", "O 117 (InGa2) 3.12 5.43 5.41 5.06 5.64 0.08", "O 73 (In3Zn) 3.16 -2.63 -2.82 -2.63 -3.04 0.21", "O 108 (In3Ga, was In3) 3.23 3.97 -2.85 -2.64 -3.05 0.85", "Ga 35 (4 O) 3.27 15.4 14.5 14.5 15.1 0.81", "Zn 66 (4 O) 3.38 13.0 14.2 14.6 14.7 0.78", "Zn 68 (4 O) 3.56 -19.5 -18.4 -18.7 -19.5 0.97", "O 129 (In2Ga2) 3.57 2.96 3.21 3.08 3.27 0.54", "Ga 51 (5 O, was 4 O) 3.60 22.6 -22.9 -23.2 -23.8 0.95", "O 81 (In2Ga) 3.73 4.70 4.59 4.28 4.81 0.37", "In 20 (6 O, was 5 O) 3.78 -218 -246 -244 -258 0.10", "O 148 (Ga2Zn) 3.84 5.22 5.47 5.11 5.65 0.71", "O 116 (In3Ga) 3.91 1.59 2.08 1.91 2.15 0.32"]}, "run_times": ["r²SCAN ground state, with core levels and field gradients, in VASP, 2 runs (168 to 169 atoms): 489 to 610 s each on 16 vCPUs (Intel Xeon).", "LAK ground state, with core levels and field gradients, in VASP (169 atoms): 539 s on 16 vCPUs (AMD EPYC).", "HSE06 ground state, with core levels and field gradients, in VASP (169 atoms): 2,368 s on 16 vCPUs (AMD EPYC)."]}